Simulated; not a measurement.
{"formula": "ZrPd2Zn3", "space_group": "P6/mmm", "property": "electric field gradients and quadrupole couplings", "method": {"name": "r²SCAN", "program": "dft", "known_error": "In our tests on 74 crystals, 83 quadrupole couplings of various elements lay typically 10% from the measured ones, and within 25% four times in five, though small ones can be far off."}, "notes": ["The gradients are for atoms at rest. Vzz is the tensor's principal value of largest size. A coupling is the size of eQVzz/h, for the isotope's tabulated quadrupole moment Q (Stone, IAEA, INDC(NDS)-0833, 2021)."], "caution": "Some of these results are doubtful; see the notes after them.", "structure": {"cell": {"a": 5.043, "c": 4.32}, "sites": [["Zr", "1a", 0, 0, 0], ["Pd", "2c", "1/3", "2/3", 0], ["Zn", "3g", 0.5, 0, 0.5]], "relaxed_in": "r²SCAN", "starting_structure": "a calculated one from the Alexandria database"}, "values": {"sites": {"Zr": {"Vzz_1e21_V_per_m2": 11.6, "asymmetry": 0.0, "isotope": "91Zr", "quadrupole_coupling_size_MHz": 49.3, "highest_NQR_line_MHz": 14.8}, "Pd": {"Vzz_1e21_V_per_m2": null}, "Zn": {"Vzz_1e21_V_per_m2": 5.33, "asymmetry": 0.91, "Vzz_axis": "at right angles to c", "isotope": "67Zn", "quadrupole_coupling_size_MHz": 15.7, "highest_NQR_line_MHz": 4.23}}}, "ground_state": {"method": "r²SCAN", "program": "dft", "energy_above_hull_meV_per_atom": 17, "magnetic_order": "none"}, "notes_on_the_results": {"notes": ["In 10²¹ V/m², Vzz comes out as +0.22 (asymmetry 0.00) at Pd. That isn't given as a value, since it changes much with the k-points.", "At Zr, a coarser mesh of k-points may change the gradient by up to a quarter, or by 0.04 × 10²¹ V/m² where it is small.", "Where the asymmetry is near 1, Vzz's sign and axis say little."]}, "run_times": {"this_property": ["r²SCAN single point with electric field gradients, 2 runs (6 atoms): 16 s (2,535 k-points) and 32 s (4,864 k-points) on 4 vCPUs (AMD EPYC)."]}}